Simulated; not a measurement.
{"material": "amorphous SiO₂/largely crystalline HfO₂ with an oxide layer of 75% W and 25% Sr", "family": "dipole layers between amorphous silica and largely crystalline hafnia", "design": {"dopant": "W", "codopant": "Sr", "share": 25}, "added_cations_1e14_per_cm2": {"Sr": 1.81, "W": 5.44}, "method": "Learned potentials made this structure. NEP89 quenched the two films, and PET-MAD relaxed them, and then, with every mass set to 25 u, melted the middle of the stack at 5000 K, held it at 3200 K for 4.5 ps, cooled it to 1400 K in 9 ps and then to 100 K, and relaxed it. r²SCAN at 500 eV (PAW, Γ point, dipole correction) then relaxed it for up to 12 steps, towards 0.12 eV/Å. Atoms tagged 0 stayed where the potentials put them, and those tagged 2 moved as one body. The undoped stacks' and crystalline oxides' values were calculated beforehand in the DFT code, with the same PAW files. A threshold shift is the vacuum step of a blank, which is the same stack with a layer of HfO₂, less this stack's.", "check_against_measurements": "This method missed its check: for six elements, differences between mean shifts were 0.32 V off, where 0.25 was allowed and predicting no change gives 0.44. That supports a large change's direction, and not its size. The other quantities are unchecked. Measured with Sr alone, in other stacks: the most negative of five caps of unknown dose (Kirsch et al., Applied Physics Letters, 2008), whose shifts were 0.25 to 0.6 V in size (Sivasubramani et al., VLSI Symposium 2007). No measured shift was compared for W.", "limits": "There is no silicon channel, gate metal or fixed charge, and the layer was put at the interface by hand. The potentials have no explicit long-range electrostatics. PET-MAD's energies favour large dipoles more than r²SCAN's do, so it probably exaggerates differences between layers. The slab's free faces can set its gap. The melt's height is fixed by an assumed volume for each oxide, which the added thickness mostly repeats.", "note": "This is one small glass. Its step scatters from glass to glass by 0.6 to 1.2 V, depending on the layer, so only the mean of many is a prediction. A state's shares are as the DFT code divides it among the atoms, and another division would give other shares.", "zero_of_the_shifts": "The blank only adds HfO₂ to HfO₂, which should shift nothing, yet its vacuum step lies 0.26 ± 0.05 V from that of the stack with no layer, for an unknown cause. So the zero of these shifts is unsure by about that much, and those from the blank were mostly more negative than the measured ones.", "threshold_shift_of_all_cells_V": {"mean": -0.501, "standard_error": 0.077, "cells": 128, "mean_from_the_stack_with_no_layer": -0.236}, "r2SCAN": {"vacuum_step_hafnia_less_silica_eV": -1.71, "slab_gap_eV": 1.403, "highest_filled_state_shares": {"O": 0.93, "Si": 0.06, "Hf": 0.0, "W": 0.0, "Sr": 0.0}, "lowest_empty_state_shares": {"O": 0.36, "Si": 0.0, "Hf": 0.03, "W": 0.61, "Sr": 0.0}, "threshold_shift_V": 0.216, "largest_force_left_eV_per_angstrom": 0.046, "dopants": {"Sr": {"effective_coordination_number": 4.54, "oxygen_bond_angstrom": 2.52, "share_of_its_oxygens_on_Si": 0.1, "share_of_its_oxygens_on_Hf": 0.6}, "W": {"effective_coordination_number": 4.37, "oxygen_bond_angstrom": 1.833, "share_of_its_oxygens_on_Si": 0.12, "share_of_its_oxygens_on_Hf": 0.6}}, "Si_O_Si_bridges": 46, "oxygens_on_one_Si": 4, "O_O_bonds": 0}, "HSE06_on_that_structure": {"vacuum_step_hafnia_less_silica_eV": -1.812, "slab_gap_eV": 2.474}, "structure_from_the_learned_potentials": {"cell_angstrom": [10.5, 10.5, 30.0], "elements": "O Si Si O O Si Si O O Si O O Si O O O O O Si O O O O O O O O O Si O O Si O O O Si Si O O O Si O O O Si O O Si O O Si Si Si O Si O O O O Si O O Si Si Si O Si Si O O O O Hf Hf O Hf Hf O O O Hf Hf O O O O O O O O O O Hf O O O Hf Hf Hf O O O O O O Hf O Hf O O O O O O O O O Hf Hf Hf O O O Hf O O O Hf O O Hf Hf Hf O O Hf O O Hf O O Hf O Hf W O O O O O O Sr O O O O W W O W O O O Sr O O O O W O W O", "tags": "1000101111101001001100001010101011101111000010000101110001101010001001101211121122121222121222211212211122211212112222212111111212112122221111221111111111111111111111111111", "positions_angstrom": [[10.362, 0.148, 9.748], [2.773, 7.508, 5.94], [5.548, 6.995, 6.744], [3.584, 1.217, 7.685], [2.716, 2.032, 9.99], [3.217, 6.475, 8.45], [10.422, 5.156, 10.48], [7.923, 6.864, 19.587], [4.409, 10.432, 9.753], [3.926, 7.512, 11.25], [8.074, 1.957, 9.748], [2.497, 7.604, 7.539], [5.849, 9.885, 10.298], [8.548, 8.969, 5.782], [0.393, 4.509, 6.518], [0.321, 9.231, 11.936], [6.854, 7.806, 7.256], [10.115, 5.268, 8.881], [3.992, 1.396, 9.242], [4.199, 6.185, 12.198], [9.142, 8.653, 8.352], [6.147, 5.694, 5.982], [2.276, 0.732, 5.552], [8.913, 0.657, 7.319], [1.029, 1.44, 11.806], [10.33, 0.14, 5.174], [3.168, 6.857, 9.974], [8.212, 4.478, 7.226], [0.013, 0.231, 11.376], [4.796, 1.503, 5.402], [9.072, 4.863, 11.29], [2.027, 4.667, 6.472], [4.258, 4.504, 10.23], [7.054, 10.207, 9.204], [5.3, 2.294, 9.655], [0.05, 9.358, 8.772], [5.552, 3.894, 9.464], [5.229, 8.462, 10.957], [8.972, 8.555, 15.459], [2.615, 8.257, 11.863], [6.69, 4.342, 6.683], [7.545, 0.778, 5.058], [4.416, 7.71, 5.787], [2.776, 3.269, 6.062], [7.745, 1.3, 11.262], [5.593, 3.934, 7.825], [2.401, 5.958, 5.504], [9.656, 5.201, 7.334], [9.346, 6.672, 6.723], [7.58, 2.586, 12.306], [8.824, 0.057, 5.787], [1.812, 2.72, 11.14], [1.135, 8.013, 11.184], [0.982, 8.352, 9.607], [1.202, 10.078, 5.88], [2.55, 5.073, 7.96], [4.798, 6.534, 8.104], [0.63, 6.451, 11.225], [6.798, 4.594, 10.19], [6.364, 1.635, 5.815], [5.132, 3.835, 12.761], [6.475, 1.238, 7.398], [7.631, 5.641, 11.208], [3.366, 1.736, 6.169], [7.773, 1.135, 8.381], [0.888, 9.844, 7.47], [4.02, 4.594, 11.842], [8.456, 7.984, 7.048], [6.737, 3.186, 5.57], [0.781, 3.787, 10.534], [9.037, 0.614, 11.896], [1.851, 8.677, 5.286], [4.713, 3.456, 20.792], [4.589, 2.194, 24.516], [5.201, 2.0, 18.597], [8.067, 3.222, 20.797], [1.039, 8.411, 20.895], [2.838, 1.046, 24.94], [9.655, 7.922, 18.074], [5.08, 7.14, 16.074], [2.836, 10.112, 23.412], [6.341, 10.11, 23.411], [2.222, 3.034, 16.886], [4.589, 3.447, 22.934], [7.014, 5.514, 17.104], [6.341, 8.738, 24.881], [9.839, 8.736, 24.892], [8.1, 8.699, 22.929], [4.55, 9.977, 19.276], [2.837, 6.298, 24.941], [6.223, 2.032, 21.011], [4.589, 0.723, 23.125], [9.836, 4.857, 23.417], [8.088, 5.975, 23.121], [6.34, 1.045, 24.939], [2.89, 7.328, 21.117], [8.437, 4.116, 17.02], [4.588, 7.445, 24.513], [2.707, 0.511, 19.567], [1.081, 8.699, 22.929], [8.091, 3.449, 22.932], [6.289, 9.836, 21.303], [6.289, 7.432, 21.244], [6.424, 4.501, 21.281], [1.088, 0.726, 23.124], [2.835, 4.858, 23.419], [4.587, 5.972, 23.126], [1.099, 3.211, 20.764], [3.005, 2.144, 20.676], [6.34, 3.487, 24.887], [0.957, 1.756, 19.191], [8.091, 0.726, 23.121], [2.854, 9.834, 21.262], [9.855, 4.661, 21.212], [1.088, 3.448, 22.937], [2.834, 8.738, 24.881], [6.338, 6.297, 24.94], [8.091, 2.193, 24.514], [6.338, 4.859, 23.416], [5.073, 5.789, 17.461], [4.59, 8.697, 22.929], [4.916, 0.68, 16.266], [2.821, 4.597, 21.283], [6.371, 0.563, 19.705], [8.089, 1.574, 19.379], [8.51, 4.21, 19.062], [4.748, 3.889, 16.563], [8.09, 7.445, 24.512], [9.65, 7.403, 21.112], [9.834, 3.485, 24.89], [9.826, 0.562, 19.708], [9.77, 5.908, 19.52], [1.085, 7.446, 24.513], [9.863, 2.103, 21.076], [9.835, 6.293, 24.941], [9.839, 10.107, 23.414], [9.838, 1.042, 24.942], [1.086, 5.974, 23.125], [4.541, 8.446, 20.765], [4.432, 4.645, 19.22], [7.944, 9.521, 19.502], [2.793, 5.886, 19.65], [2.838, 3.488, 24.892], [1.088, 2.192, 24.519], [1.246, 4.669, 16.874], [2.447, 0.491, 17.492], [4.34, 7.24, 18.951], [7.666, 7.153, 10.903], [1.254, 8.533, 16.28], [6.438, 0.367, 11.502], [7.082, 5.381, 12.818], [3.695, 8.935, 16.824], [1.038, 1.031, 15.205], [7.308, 2.395, 16.961], [6.031, 2.513, 14.74], [10.283, 3.016, 16.862], [5.513, 2.26, 16.768], [6.808, 3.606, 13.563], [1.041, 6.942, 19.501], [10.115, 8.936, 16.751], [10.063, 0.248, 17.419], [1.081, 9.747, 19.42], [2.648, 5.732, 17.44], [7.212, 6.89, 14.86], [1.138, 4.477, 19.206], [7.953, 4.234, 14.898], [1.206, 5.012, 15.219], [2.715, 3.663, 12.141], [7.893, 8.19, 20.822], [10.065, 5.48, 17.337], [1.061, 1.534, 16.824], [9.852, 9.866, 21.311]]}, "structure_after_r2SCAN": {"cell_angstrom": [10.5, 10.5, 30.0], "elements": "O Si Si O O Si Si O O Si O O Si O O O O O Si O O O O O O O O O Si O O Si O O O Si Si O O O Si O O O Si O O Si O O Si Si Si O Si O O O O Si O O Si Si Si O Si Si O O O O Hf Hf O Hf Hf O O O Hf Hf O O O O O O O O O O Hf O O O Hf Hf Hf O O O O O O Hf O Hf O O O O O O O O O Hf Hf Hf O O O Hf O O O Hf O O Hf Hf Hf O O Hf O O Hf O O Hf O Hf W O O O O O O Sr O O O O W W O W O O O Sr O O O O W O W O", "tags": "1000101111101001001100001010101011101111000010000101110001101010001001101211121122121222121222211212211122211212112222212111111212112122221111221111111111111111111111111111", "positions_angstrom": [[10.37, 0.143, 9.754], [2.773, 7.508, 5.94], [5.548, 6.995, 6.744], [3.584, 1.217, 7.685], [2.688, 2.005, 9.998], [3.217, 6.475, 8.45], [10.401, 5.14, 10.475], [7.734, 6.802, 19.24], [4.403, 10.421, 9.742], [3.902, 7.512, 11.248], [8.091, 1.95, 9.736], [2.497, 7.604, 7.539], [5.835, 9.876, 10.3], [8.548, 8.969, 5.782], [0.393, 4.509, 6.518], [0.3, 9.198, 11.941], [6.854, 7.806, 7.256], [10.115, 5.268, 8.881], [3.97, 1.388, 9.244], [4.143, 6.169, 12.184], [9.142, 8.653, 8.352], [6.147, 5.694, 5.982], [2.276, 0.732, 5.552], [8.913, 0.657, 7.319], [0.999, 1.415, 11.817], [10.33, 0.14, 5.174], [3.15, 6.881, 9.967], [8.212, 4.478, 7.226], [-0.003, 0.197, 11.381], [4.796, 1.503, 5.402], [9.042, 4.9, 11.28], [2.027, 4.667, 6.472], [4.208, 4.523, 10.17], [7.054, 10.214, 9.225], [5.27, 2.294, 9.67], [0.05, 9.358, 8.772], [5.519, 3.889, 9.448], [5.201, 8.468, 10.984], [8.788, 8.577, 15.208], [2.596, 8.252, 11.878], [6.69, 4.342, 6.683], [7.545, 0.778, 5.058], [4.416, 7.71, 5.787], [2.776, 3.269, 6.062], [7.742, 1.244, 11.218], [5.593, 3.934, 7.825], [2.401, 5.958, 5.504], [9.656, 5.201, 7.334], [9.346, 6.672, 6.723], [7.613, 2.58, 12.19], [8.824, 0.057, 5.787], [1.757, 2.694, 11.126], [1.12, 7.988, 11.182], [0.973, 8.344, 9.611], [1.202, 10.078, 5.88], [2.55, 5.073, 7.96], [4.798, 6.534, 8.104], [0.648, 6.417, 11.22], [6.777, 4.574, 10.152], [6.364, 1.635, 5.815], [5.068, 3.778, 12.625], [6.475, 1.238, 7.398], [7.596, 5.657, 11.126], [3.366, 1.736, 6.169], [7.773, 1.135, 8.381], [0.888, 9.844, 7.47], [3.947, 4.593, 11.776], [8.456, 7.984, 7.048], [6.737, 3.186, 5.57], [0.708, 3.737, 10.515], [9.008, 0.544, 11.889], [1.851, 8.677, 5.286], [4.539, 3.338, 20.474], [4.422, 2.078, 24.21], [4.996, 1.917, 18.323], [7.893, 3.101, 20.513], [0.872, 8.325, 20.589], [2.671, 0.93, 24.634], [9.517, 7.872, 17.795], [4.919, 7.054, 15.795], [2.669, 9.996, 23.107], [6.174, 9.994, 23.105], [2.048, 2.98, 16.553], [4.422, 3.331, 22.628], [6.857, 5.455, 16.867], [6.174, 8.621, 24.575], [9.672, 8.62, 24.586], [7.933, 8.583, 22.623], [4.383, 9.874, 18.974], [2.669, 6.182, 24.635], [6.039, 1.901, 20.723], [4.422, 0.607, 22.819], [9.669, 4.74, 23.111], [7.921, 5.859, 22.815], [6.173, 0.929, 24.633], [2.724, 7.225, 20.824], [8.273, 4.03, 16.79], [4.421, 7.329, 24.207], [2.557, 0.408, 19.256], [0.913, 8.583, 22.623], [7.924, 3.333, 22.626], [6.134, 9.71, 20.981], [6.124, 7.312, 20.969], [6.248, 4.377, 20.969], [0.921, 0.61, 22.818], [2.668, 4.742, 23.113], [4.42, 5.856, 22.82], [0.937, 3.116, 20.455], [2.835, 2.033, 20.377], [6.173, 3.371, 24.581], [0.801, 1.665, 18.884], [7.924, 0.61, 22.815], [2.677, 9.728, 20.951], [9.705, 4.564, 20.925], [0.92, 3.332, 22.631], [2.667, 8.622, 24.575], [6.171, 6.181, 24.634], [7.924, 2.077, 24.209], [6.171, 4.743, 23.11], [4.924, 5.71, 17.185], [4.422, 8.581, 22.623], [4.758, 0.612, 15.962], [2.653, 4.489, 20.978], [6.197, 0.466, 19.396], [7.925, 1.478, 19.112], [8.332, 4.13, 18.82], [4.58, 3.816, 16.275], [7.923, 7.329, 24.206], [9.446, 7.31, 20.823], [9.667, 3.369, 24.585], [9.666, 0.473, 19.413], [9.579, 5.829, 19.251], [0.918, 7.33, 24.208], [9.714, 2.001, 20.78], [9.668, 6.177, 24.636], [9.672, 9.991, 23.109], [9.671, 0.926, 24.636], [0.919, 5.857, 22.82], [4.372, 8.333, 20.454], [4.25, 4.541, 18.912], [7.779, 9.437, 19.198], [2.624, 5.788, 19.359], [2.671, 3.372, 24.586], [0.92, 2.076, 24.213], [1.057, 4.612, 16.599], [2.277, 0.422, 17.177], [4.199, 7.128, 18.681], [7.617, 7.158, 10.798], [1.08, 8.455, 15.963], [6.415, 0.35, 11.512], [6.986, 5.37, 12.705], [3.504, 8.89, 16.339], [0.806, 0.969, 14.936], [7.131, 2.32, 16.77], [5.981, 2.424, 14.531], [10.111, 2.954, 16.625], [5.346, 2.19, 16.487], [6.748, 3.571, 13.392], [0.857, 6.837, 19.238], [9.965, 8.897, 16.479], [9.899, 0.2, 17.152], [0.935, 9.648, 19.1], [2.455, 5.676, 17.152], [7.085, 6.904, 14.648], [0.976, 4.379, 18.9], [7.886, 4.172, 14.726], [0.991, 4.962, 14.944], [2.64, 3.682, 12.104], [7.701, 8.092, 20.506], [9.877, 5.416, 17.082], [0.892, 1.486, 16.552], [9.714, 9.767, 21.002]]}, "run_times": ["melt and quench of 2 cells with the learned potential PET-MAD, 64 runs (172 atoms): 2,326 to 5,954 s each on 4 vCPUs (AMD EPYC, Intel Xeon).", "r²SCAN relaxation, 128 runs (172 atoms): 147 to 1,812 s each on 16 vCPUs (AMD EPYC, Intel Xeon).", "HSE06 single point, 4 runs (172 atoms): 486 to 867 s each on 16 vCPUs (AMD EPYC, Intel Xeon)."]}